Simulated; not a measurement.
{"formula": "YTiAu4", "space_group": "P4/mmm", "property": "relaxed structure and formation energy", "method": {"name": "r²SCAN", "program": "our DFT code", "known_error": "On alloys and other crystals with few anions or none in our tests, it missed measured formation enthalpies by 0.05 eV per atom and volumes by 1.5% on average. Its competing phases and elements may have used any of our builds. Put on one zero, their energies agreed within 0.13 meV per atom in nine of ten, but about one magnetic run in fifty ended in another state."}, "notes": ["A learned potential took the relaxation's first steps, and DFT finished it. No distortion of lower symmetry was looked for, except any that an order of spins or orbitals brings, so the crystal may be unstable against one.", "The values with spin–orbit coupling rest on a further run, with no atom moved and the spins started along c. All the others leave it out. In our tests on six compounds, our DFT code and VASP differed by 0.01 eV per atom on average in the coupling's effect on the formation energy.", "The hull is built from a list of measured and predicted phases of these elements, in the same method. Most of those were relaxed by a learned potential and then loosely by DFT, which in a few left the potential's cell as it was.", "In our tests the cohesive energies of 22 transition metals missed by 0.4 eV per atom on average, and a compound carries its elements' errors in proportion.", "The states at the Fermi level are averaged over about 0.1 eV.", "A label such as Au1 counts that element's sites, in the structure's order.", "The formation energy is relative to hcp Y (ferromagnetic in r²SCAN, unlike the real metal; the moments lower that metal by about 40 meV per Y atom), ω-Ti (lower in r²SCAN than its usual form) and fcc Au.", "Our list of phases has no other structure of this formula, so none was compared.", "r²SCAN can give a metal moments that are too large, or that the real one lacks, and can choose the wrong order."], "values": {"formation_energy_eV_per_atom": -0.658, "energy_above_hull_meV_per_atom": 46, "cohesive_energy_eV_per_atom": 4.41, "band_gap_eV": 0.0, "states_at_fermi_level_per_eV_per_atom": 0.38, "unenhanced_sommerfeld_coefficient_mJ_per_K2_per_mol_of_atoms": 0.9, "density_g_per_cm3": 13.6, "volume_Å3_per_atom": 18.82, "magnetic_order": "antiferromagnetic", "kind_of_order_is_decided_in_this_method": true, "net_moment_μB_per_formula_unit": 0.0, "formation_energy_with_spin_orbit_eV_per_atom": -0.679, "band_gap_with_spin_orbit_eV": 0.0, "states_at_fermi_level_with_spin_orbit_per_eV_per_atom": 0.39, "dimensions_of_bonding": 3, "is_polar": false, "nearest_neighbours_Å": {"Au–Au": 2.76, "Ti–Au": 2.83, "Y–Au": 2.99}, "neighbours": {"Y": "10 Au (8 at 2.99 and 2 at 3.05 Å) and 4 Y at 3.57 Å", "Ti": "10 Au (2 at 2.83 and 8 at 2.88 Å)", "Au1": "5 Au (1 at 2.76 and 4 at 2.91 Å), 4 Ti at 2.88 Å and 1 Y at 3.05 Å", "Au2": "1 Ti at 2.83 Å, 5 Au (4 at 2.91 and 1 at 3.20 Å) and 4 Y at 2.99 Å"}, "shortest_distances_of_other_pairs_Å": {"Ti–Ti": 3.57}, "lowest_mixture_of_other_formulas": [{"formula": "YAu2", "space_group": "I4/mmm", "share_of_atoms": 0.5, "formation_energy_eV_per_atom": -0.919, "structure_is_from": "the Materials Project"}, {"formula": "TiAu2", "space_group": "Cmcm", "share_of_atoms": 0.5, "formation_energy_eV_per_atom": -0.489, "structure_is_from": "our own calculations"}], "energy_above_that_mixture_meV_per_atom": 46}, "structure": {"cell": {"a": 3.569, "c": 8.866}, "sites": [["Y", "1a", 0, 0, 0], ["Ti", "1d", 0.5, 0.5, 0.5], ["Au", "2g", 0, 0, 0.3443], ["Au", "2h", 0.5, 0.5, 0.1803]], "relaxed_in": "r²SCAN", "before_relaxation": {"source": "a calculated one from the Alexandria database", "space_group": "P4/mmm", "cell": {"a": 3.594, "c": 8.937}, "sites": [["Y", "1a", 0, 0, 0], ["Ti", "1d", 0.5, 0.5, 0.5], ["Au", "2g", 0, 0, 0.3447], ["Au", "2h", 0.5, 0.5, 0.1805]]}}, "run_times": {"relaxation_and_ground_state": ["The learned potential PET-MAD, first guess at the structure, which DFT may not use (6 atoms): 16 s on 4 vCPUs (AMD EPYC).", "Our DFT code, r²SCAN single point, 8 runs: from 7 s (6 atoms, 384 k-points, light settings) to 30 s (12 atoms, 256 k-points, spin-polarised, light settings) on 4 vCPUs (AMD EPYC), summing to 2.2 min.", "Our DFT code, r²SCAN single point, 5 runs (spin-polarised): from 12 s (12 atoms, 256 k-points, light settings) to 32 s (24 atoms, 128 k-points, light settings) on 16 vCPUs (AMD EPYC), summing to 1.7 min.", "Our DFT code, r²SCAN relaxation (6 atoms, 384 k-points, spin-polarised, 4 steps): 9 s on 16 vCPUs (AMD EPYC).", "Our DFT code, r²SCAN single point, 2 runs (12 atoms, spin-polarised, light settings): 68 s (243 k-points) and 69 s (192 k-points) on 4 vCPUs (AMD EPYC).", "Our DFT code, r²SCAN single point with band energies (12 atoms, 392 k-points, bands at 124 k-points, spin-polarised): 29 s on 16 vCPUs (AMD EPYC).", "Our DFT code, r²SCAN single point with density of states (12 atoms, 98 k-points, 784-point k-mesh for the density of states, spin-polarised): 20 s on 16 vCPUs (AMD EPYC).", "Our DFT code, r²SCAN+SOC single point with density of states (12 atoms, 98 k-points, 784-point k-mesh for the density of states): 55 s on 16 vCPUs (AMD EPYC).", "Together these used 76 vCPU-minutes."]}}